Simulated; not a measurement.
{"material": "amorphous B₅₉C₄₁ at 1.864 g/cm³", "family": "covalent amorphous films", "design": {"base": "B", "second": "C", "second_percent": 41, "third": null, "third_percent": 0, "fourth": null, "fourth_percent": 0, "packing": 66}, "nominal_atomic_percent": {"B": 59.0, "C": 41.0}, "method": "One cell of this glass, which learned potentials quenched from the melt and DFT then relaxed. One cell's values scatter about the glass's. Springs hindered gas molecules from forming while it was hot, and where there is Si they also hinder any O from bonding to C or H. The density is an input. So fast a quench leaves far more dangling bonds than a real film has, and the composition may really crystallise or unmix. VASP then calculated the cells in r²SCAN+rVV10 at one k-point, without spin. A cell counts as relaxed if no force is over 0.15 eV/Å. A learned potential proposes how the ions follow a strain or a field, and directions in which it slides are pinned. That can leave one cell's modulus a fifth too high. The moduli are Voigt's averages, an upper bound. Neighbours are counted within 0.4 Å of the sum of their covalent radii but not across four-membered rings, and their means are over the atoms other than hydrogen. The mean bond length averages each kind of bond's median, and leaves out bonds to hydrogen. The formation energy is from the elements' crystals and molecules, whose runs had their own cutoff and k-meshes, with no correction. The electrons' responses are plain r²SCAN's. The spectrum is of independent electrons on a finer mesh, with the empty bands raised by HSE06's shift. The index is at 633 nm, from ε∞ in a finite field, with that spectrum's dispersion. A defect's absorption can pull a cell's index below √ε∞.", "check_against_measurements": {"summary": "Against measurements on deposited films, at their measured densities, this method's mean error, and its root-mean-square error in a change, were: Young's modulus 15% high and 31% (9 cases, and 4 with no value); index 31% high and 76% (10 cases, and 7 with no value); dielectric constant κ 4% low and 23% (13 cases, and 1 with no value). Over amorphous materials of all sorts, they were 1% high and 2% for 50 bond lengths, and 1% high and 13% for 53 coordination numbers. The index did no better than predicting no change. No formation energy or thermal conductivity was compared.", "properties": {"Young's modulus": {"bar": "missed, with an error in a change of 31%, against a bar of 22% and 143% for predicting no change", "least_change_taken_as_resolved": "37%"}, "dielectric constant κ": {"bar": "missed, with an error in a change of 23%, against a bar of 15% and 40% for predicting no change", "least_change_taken_as_resolved": "27%"}, "mean bond length": {"bar": "missed, with an error in a change of 2.7% among films, against a bar of 2% and 22% for predicting no change", "least_change_taken_as_resolved": "4%"}, "mean coordination number": {"bar": "missed, with an error in a change of 13% (15% among films), against a bar of 10% and 69% for predicting no change", "least_change_taken_as_resolved": "17%"}}, "failed": {"refractive index": "an error in a change of 76%, against a bar of 3.5% and 18% for predicting no change"}}, "atoms_in_the_cell": {"B": 58, "C": 40}, "density_g_per_cm3": 1.864, "youngs_modulus_gpa": 188.677, "mean_coordination": 4.041, "mean_bond_length_angstrom": 1.655, "formation_energy_ev_per_atom": 0.371, "pressure_gpa": -3.429, "bulk_modulus_gpa": 121.878, "shear_modulus_gpa": 75.958, "hse06_gap_between_levels_at_gamma_ev": 0.669, "failures": ["It gave no response to a field. Its ε∞ was very uneven or far too large, as a level in the gap can make it, and is left out."], "structure_from_the_learned_potential": {"cubic_cell_side_angstrom": 9.955, "positions_angstrom": {"B": [[5.719, 3.219, 1.328], [1.441, 7.737, 3.559], [8.068, 8.854, 8.459], [3.73, 8.698, 3.572], [7.598, 6.596, 4.857], [8.25, 2.889, 0.516], [8.871, 4.25, 5.514], [6.943, 6.626, 9.605], [4.529, 4.666, 5.543], [1.377, 3.696, 4.731], [7.876, 2.357, 2.711], [4.553, 3.934, 0.427], [6.928, 0.805, 1.697], [6.32, 9.244, 3.753], [3.118, 7.22, 1.579], [8.71, 6.016, 1.998], [8.018, 5.26, 0.559], [0.662, 1.961, 9.567], [2.977, 5.994, 4.005], [3.031, 3.969, 2.773], [0.686, 6.43, 5.252], [7.594, 4.595, 8.108], [1.896, 1.447, 8.227], [5.941, 8.465, 6.735], [6.769, 6.915, 6.605], [4.317, 0.479, 2.756], [2.777, 1.413, 3.372], [0.588, 9.561, 9.099], [4.323, 9.442, 5.158], [4.05, 0.343, 7.339], [9.428, 5.362, 7.626], [9.531, 7.274, 9.749], [9.886, 2.314, 2.248], [5.321, 5.162, 1.646], [6.824, 6.104, 1.434], [0.543, 7.395, 7.813], [3.915, 2.656, 1.391], [5.599, 6.998, 4.937], [8.933, 0.662, 0.315], [5.363, 6.752, 0.57], [8.45, 7.426, 6.266], [4.376, 5.095, 3.255], [8.213, 9.394, 5.739], [0.704, 4.839, 3.297], [1.331, 5.413, 0.932], [2.365, 7.614, 9.743], [5.361, 5.906, 8.937], [7.964, 8.357, 1.134], [9.852, 3.167, 7.025], [9.443, 0.999, 7.543], [9.35, 5.105, 9.288], [4.681, 3.733, 2.497], [2.812, 0.206, 0.598], [4.075, 5.509, 0.082], [9.38, 1.798, 5.029], [8.5, 0.203, 2.993], [5.056, 8.787, 2.372], [8.846, 8.003, 4.654]], "C": [[3.368, 8.656, 0.385], [5.17, 8.346, 4.227], [3.498, 0.284, 4.143], [0.319, 7.652, 4.367], [2.613, 6.209, 0.406], [8.435, 5.289, 4.459], [9.861, 6.632, 6.735], [0.551, 2.219, 8.025], [9.151, 5.282, 3.272], [9.013, 0.099, 8.765], [3.359, 1.224, 1.741], [8.586, 4.169, 7.006], [1.052, 3.261, 2.72], [4.523, 8.003, 1.122], [2.223, 2.86, 3.655], [7.876, 9.189, 4.094], [7.726, 7.277, 2.228], [0.926, 7.998, 9.092], [6.562, 5.872, 8.03], [1.609, 5.298, 4.597], [7.616, 7.67, 3.627], [8.263, 9.834, 1.475], [7.462, 8.535, 6.993], [5.855, 0.186, 2.571], [8.007, 7.826, 9.601], [8.146, 4.1, 9.528], [9.05, 0.707, 6.076], [4.375, 3.535, 6.329], [7.049, 2.421, 1.464], [9.582, 2.089, 0.735], [0.089, 3.175, 5.454], [4.693, 9.239, 6.657], [9.721, 5.984, 0.651], [8.953, 1.657, 3.446], [1.645, 0.644, 9.569], [1.672, 4.364, 1.978], [4.581, 5.812, 4.667], [3.305, 1.55, 7.606], [2.8, 7.452, 3.128], [3.818, 2.6, 6.93]]}}, "structure_relaxed_by_dft": {"cubic_cell_side_angstrom": 9.955, "positions_angstrom": {"B": [[5.747, 3.302, 1.458], [1.413, 7.669, 3.442], [8.099, 8.874, 8.471], [3.66, 8.61, 3.503], [7.597, 6.574, 4.816], [8.28, 2.883, 0.559], [8.817, 4.252, 5.482], [7.056, 6.61, 9.56], [4.765, 4.682, 5.711], [1.31, 3.669, 4.798], [7.899, 2.321, 2.771], [4.585, 3.975, 0.433], [6.868, 0.847, 1.734], [6.265, 9.277, 3.718], [3.111, 7.311, 1.394], [8.684, 5.98, 1.975], [8.061, 5.26, 0.519], [0.676, 1.939, 9.565], [2.427, 5.672, 3.497], [3.009, 3.925, 2.879], [0.689, 6.477, 5.258], [7.665, 4.585, 8.128], [1.882, 1.43, 8.221], [5.967, 8.44, 6.678], [6.818, 6.913, 6.647], [4.239, 0.411, 2.764], [2.726, 1.387, 3.396], [0.588, 9.596, 9.12], [4.229, 9.405, 5.132], [4.082, 0.365, 7.275], [9.513, 5.42, 7.612], [9.567, 7.311, 9.761], [0.013, 2.3, 2.267], [5.489, 5.064, 1.418], [6.902, 6.077, 1.396], [0.581, 7.439, 7.816], [3.985, 2.688, 1.525], [5.698, 7.041, 5.005], [8.918, 0.678, 0.321], [5.385, 6.775, 0.503], [8.498, 7.452, 6.267], [4.172, 5.175, 3.6], [8.197, 9.383, 5.737], [0.559, 4.734, 3.398], [1.381, 5.456, 0.911], [2.38, 7.645, 9.693], [5.466, 6.031, 8.92], [7.935, 8.382, 1.13], [9.872, 3.176, 7.043], [9.446, 1.006, 7.54], [9.427, 5.057, 9.279], [4.612, 3.995, 2.446], [2.835, 0.227, 0.617], [4.047, 5.474, 9.955], [9.34, 1.743, 5.049], [8.429, 0.206, 2.975], [5.033, 8.752, 2.385], [8.881, 8.012, 4.66]], "C": [[3.359, 8.673, 0.386], [5.143, 8.334, 4.217], [3.333, 0.165, 4.129], [0.343, 7.7, 4.323], [2.633, 6.188, 0.256], [8.326, 5.239, 4.423], [9.931, 6.702, 6.72], [0.54, 2.213, 8.027], [9.059, 5.216, 3.233], [9.026, 0.118, 8.786], [3.313, 1.277, 1.767], [8.673, 4.29, 6.987], [1.05, 3.319, 2.811], [4.6, 8.0, 1.077], [2.228, 2.842, 3.771], [7.818, 9.153, 4.069], [7.73, 7.274, 2.209], [0.925, 8.046, 9.107], [6.629, 5.828, 7.984], [1.458, 5.252, 4.675], [7.621, 7.646, 3.623], [8.149, 9.865, 1.443], [7.482, 8.517, 7.027], [5.759, 0.259, 2.589], [8.05, 7.841, 9.591], [8.227, 4.05, 9.526], [8.992, 0.689, 6.105], [4.347, 3.64, 6.526], [7.062, 2.475, 1.541], [9.637, 2.081, 0.771], [9.95, 3.112, 5.473], [4.718, 9.257, 6.599], [9.742, 5.986, 0.615], [8.988, 1.613, 3.462], [1.666, 0.66, 9.592], [1.695, 4.554, 2.11], [4.997, 5.709, 4.738], [3.291, 1.539, 7.616], [2.733, 7.313, 2.915], [3.821, 2.643, 7.053]]}}, "run_times": ["melt and quenches on learned NEPs in LAMMPS, and an anneal on PET-MAD-S 1.6, 6 runs (98 to 102 atoms): 2,603 to 7,208 s each on 4 vCPUs (AMD EPYC, Intel Xeon).", "r²SCAN+rVV10 relaxation in VASP, 5 runs (98 to 102 atoms): 532 to 1,086 s each on 16 vCPUs (AMD EPYC, Intel Xeon).", "r²SCAN response to a field in VASP, 2 runs (98 to 102 atoms): 1,342 to 1,860 s each on 16 vCPUs (AMD EPYC).", "r²SCAN+rVV10 force constants in VASP, 2 runs (98 to 102 atoms): 346 to 536 s each on 16 vCPUs (AMD EPYC, Intel Xeon).", "r²SCAN+rVV10 elastic constants in VASP, 5 runs (98 to 102 atoms): 703 to 1,711 s each on 16 vCPUs (AMD EPYC).", "HSE06 levels in VASP, 4 runs (98 to 102 atoms): 47 to 105 s each on 16 vCPUs (AMD EPYC, Intel Xeon).", "r²SCAN optical spectrum in VASP, 4 runs (98 to 102 atoms): 178 to 258 s each on 16 vCPUs (AMD EPYC, Intel Xeon).", "r²SCAN response to a field in VASP (again, by damped steps, as the Born charges had missed their sum rule) (102 atoms): 4,901 s on 16 vCPUs (Intel Xeon).", "r²SCAN response to a field in VASP, with no result, 2 runs: 42 to 2,252 s each on 16 vCPUs (AMD EPYC, Intel Xeon)."]}